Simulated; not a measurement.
{"series": "Core levels of the products of the adsorption of EtSH on wurtzite ZnO(10-10)", "what_changes": "how the surface is ended", "about": "These values are gathered from the members' own records, and the series may have further members that aren't given here. A pair of members is compared in the methods that have both. The methods disagree on it if two put it in opposite orders, each by more than any stated margin, and it's otherwise too close to tell if one is within that margin. Signs are counted likewise. A percentage is null where the mean size is within the margin. Agreement between methods doesn't show that they're right.", "quantities": [{"quantity": "S 2p3/2 binding energy from the clean face's vacuum level, in eV", "methods_and_checks": ["Plane-wave PAW DFT in VASP 6.6.1, as the difference of total energies with and without a core hole, corrected on a surface for the hole's periodic images. Each functional takes the same structure, which r²SCAN+rVV10 in our DFT code relaxed, mostly from a learned potential's proposal. Each element's binding energies are tied to one measured line, so the functionals' agreement on their size shows little, and it's their changes between members that test them. The runs have a frozen core, and on our test molecules r²SCAN's 2p shifts of Al, Si, P and S were on average 6 to 7% larger than all-electron PySCF's, by up to 0.6 eV, and some metals' were off by as large a share or more. A small shift whose initial- and final-state parts nearly cancel can be off by a larger one. A member with unlike atoms of an element gives the sort that its note names. Unless the quantity names an element, that atom can be of another element from one member to the next, as the one that binds comes first. Outside metals each face has its own zero, its vacuum level, so a change of binding energy between faces includes that of their potentials, and spectra wouldn't show it as it stands. Members can differ in their site and coverage, and their own records have the known errors."], "members": [{"member": "bare wurtzite ZnO(10-10)", "note": "2p3/2 of S in C2H5S, bonded to C, and to Zn of the surface; its sort is unchecked against measurements", "r²SCAN": 166.65, "HSE06": 166.61, "PBEsol": 166.8}, {"member": "hydroxylated wurtzite ZnO(10-10), with 3.0 terminal OH, 3.0 bridging OH and 3.0 H₂O per nm²", "note": "2p3/2 of S in C2H5S, bonded to C, and to Zn of the surface; its sort is unchecked against measurements", "r²SCAN": 166.19, "HSE06": 166.23, "PBEsol": 166.29}], "agreement": {"margin": 0.1, "all methods": {"on_each_member's_sign": {"agree": 2, "disagree": 0}, "on_each_pair's_order": {"agree": 1, "disagree": 0}}, "HSE06 against r²SCAN": {"on_each_member's_sign": {"agree": 2, "disagree": 0}, "on_each_pair's_order": {"agree": 1, "disagree": 0}, "mean_difference": 0.0, "mean_absolute_difference_as_percent_of_the_mean_size": 0.0, "mean_absolute_difference_in_changes_between_members_as_percent_of_their_mean_size": 17.4}, "PBEsol against r²SCAN": {"on_each_member's_sign": {"agree": 2, "disagree": 0}, "on_each_pair's_order": {"agree": 1, "disagree": 0}, "mean_difference": 0.125, "mean_absolute_difference_as_percent_of_the_mean_size": 0.1, "mean_absolute_difference_in_changes_between_members_as_percent_of_their_mean_size": 10.9}}}, {"quantity": "shift from free EtSH's S bonded to H and C, in eV", "methods_and_checks": ["Plane-wave PAW DFT in VASP 6.6.1, as the difference of total energies with and without a core hole, corrected on a surface for the hole's periodic images. Each functional takes the same structure, which r²SCAN+rVV10 in our DFT code relaxed, mostly from a learned potential's proposal. Each element's binding energies are tied to one measured line, so the functionals' agreement on their size shows little, and it's their changes between members that test them. The runs have a frozen core, and on our test molecules r²SCAN's 2p shifts of Al, Si, P and S were on average 6 to 7% larger than all-electron PySCF's, by up to 0.6 eV, and some metals' were off by as large a share or more. A small shift whose initial- and final-state parts nearly cancel can be off by a larger one. A member with unlike atoms of an element gives the sort that its note names. Unless the quantity names an element, that atom can be of another element from one member to the next, as the one that binds comes first. Outside metals each face has its own zero, its vacuum level, so a change of binding energy between faces includes that of their potentials, and spectra wouldn't show it as it stands. Members can differ in their site and coverage, and their own records have the known errors."], "members": [{"member": "bare wurtzite ZnO(10-10)", "note": "2p3/2 of S in C2H5S, bonded to C, and to Zn of the surface; counted from free EtSH's S bonded to H and C; its sort is unchecked against measurements", "r²SCAN": -2.52, "HSE06": -2.58, "PBEsol": -2.42}, {"member": "hydroxylated wurtzite ZnO(10-10), with 3.0 terminal OH, 3.0 bridging OH and 3.0 H₂O per nm²", "note": "2p3/2 of S in C2H5S, bonded to C, and to Zn of the surface; counted from free EtSH's S bonded to H and C; its sort is unchecked against measurements", "r²SCAN": -2.98, "HSE06": -2.96, "PBEsol": -2.92}], "agreement": {"margin": 0.1, "all methods": {"on_each_member's_sign": {"agree": 2, "disagree": 0}, "on_each_pair's_order": {"agree": 1, "disagree": 0}}, "HSE06 against r²SCAN": {"on_each_member's_sign": {"agree": 2, "disagree": 0}, "on_each_pair's_order": {"agree": 1, "disagree": 0}, "mean_difference": -0.02, "mean_absolute_difference_as_percent_of_the_mean_size": 1.5, "mean_absolute_difference_in_changes_between_members_as_percent_of_their_mean_size": 17.4}, "PBEsol against r²SCAN": {"on_each_member's_sign": {"agree": 2, "disagree": 0}, "on_each_pair's_order": {"agree": 1, "disagree": 0}, "mean_difference": 0.08, "mean_absolute_difference_as_percent_of_the_mean_size": 2.9, "mean_absolute_difference_in_changes_between_members_as_percent_of_their_mean_size": 8.7}}}, {"quantity": "C 1s binding energy from the clean face's vacuum level, in eV", "methods_and_checks": ["Plane-wave PAW DFT in VASP 6.6.1, as the difference of total energies with and without a core hole, corrected on a surface for the hole's periodic images. Each functional takes the same structure, which r²SCAN+rVV10 in our DFT code relaxed, mostly from a learned potential's proposal. Each element's binding energies are tied to one measured line, so the functionals' agreement on their size shows little, and it's their changes between members that test them. The runs have a frozen core, and on our test molecules r²SCAN's 2p shifts of Al, Si, P and S were on average 6 to 7% larger than all-electron PySCF's, by up to 0.6 eV, and some metals' were off by as large a share or more. A small shift whose initial- and final-state parts nearly cancel can be off by a larger one. A member with unlike atoms of an element gives the sort that its note names. Unless the quantity names an element, that atom can be of another element from one member to the next, as the one that binds comes first. Outside metals each face has its own zero, its vacuum level, so a change of binding energy between faces includes that of their potentials, and spectra wouldn't show it as it stands. Members can differ in their site and coverage, and their own records have the known errors."], "members": [{"member": "bare wurtzite ZnO(10-10)", "note": "1s of C in C2H5S, bonded to 2 H, C and S; its sort is unchecked against measurements", "r²SCAN": 290.28, "HSE06": 290.27, "PBEsol": 290.3}, {"member": "hydroxylated wurtzite ZnO(10-10), with 3.0 terminal OH, 3.0 bridging OH and 3.0 H₂O per nm²", "note": "1s of C in C2H5S, bonded to 2 H, C and S; its sort is unchecked against measurements", "r²SCAN": 289.71, "HSE06": 289.76, "PBEsol": 289.67}], "agreement": {"margin": 0.1, "all methods": {"on_each_member's_sign": {"agree": 2, "disagree": 0}, "on_each_pair's_order": {"agree": 1, "disagree": 0}}, "HSE06 against r²SCAN": {"on_each_member's_sign": {"agree": 2, "disagree": 0}, "on_each_pair's_order": {"agree": 1, "disagree": 0}, "mean_difference": 0.02, "mean_absolute_difference_as_percent_of_the_mean_size": 0.0, "mean_absolute_difference_in_changes_between_members_as_percent_of_their_mean_size": 10.5}, "PBEsol against r²SCAN": {"on_each_member's_sign": {"agree": 2, "disagree": 0}, "on_each_pair's_order": {"agree": 1, "disagree": 0}, "mean_difference": -0.01, "mean_absolute_difference_as_percent_of_the_mean_size": 0.0, "mean_absolute_difference_in_changes_between_members_as_percent_of_their_mean_size": 10.5}}}, {"quantity": "shift from free EtSH's C bonded to 2 H, C and S, in eV", "methods_and_checks": ["Plane-wave PAW DFT in VASP 6.6.1, as the difference of total energies with and without a core hole, corrected on a surface for the hole's periodic images. Each functional takes the same structure, which r²SCAN+rVV10 in our DFT code relaxed, mostly from a learned potential's proposal. Each element's binding energies are tied to one measured line, so the functionals' agreement on their size shows little, and it's their changes between members that test them. The runs have a frozen core, and on our test molecules r²SCAN's 2p shifts of Al, Si, P and S were on average 6 to 7% larger than all-electron PySCF's, by up to 0.6 eV, and some metals' were off by as large a share or more. A small shift whose initial- and final-state parts nearly cancel can be off by a larger one. A member with unlike atoms of an element gives the sort that its note names. Unless the quantity names an element, that atom can be of another element from one member to the next, as the one that binds comes first. Outside metals each face has its own zero, its vacuum level, so a change of binding energy between faces includes that of their potentials, and spectra wouldn't show it as it stands. Members can differ in their site and coverage, and their own records have the known errors."], "members": [{"member": "bare wurtzite ZnO(10-10)", "note": "1s of C in C2H5S, bonded to 2 H, C and S; counted from free EtSH's C bonded to 2 H, C and S; its sort is unchecked against measurements", "r²SCAN": -1.26, "HSE06": -1.28, "PBEsol": -1.28}, {"member": "hydroxylated wurtzite ZnO(10-10), with 3.0 terminal OH, 3.0 bridging OH and 3.0 H₂O per nm²", "note": "1s of C in C2H5S, bonded to 2 H, C and S; counted from free EtSH's C bonded to 2 H, C and S; its sort is unchecked against measurements", "r²SCAN": -1.83, "HSE06": -1.8, "PBEsol": -1.91}], "agreement": {"margin": 0.1, "all methods": {"on_each_member's_sign": {"agree": 2, "disagree": 0}, "on_each_pair's_order": {"agree": 1, "disagree": 0}}, "HSE06 against r²SCAN": {"on_each_member's_sign": {"agree": 2, "disagree": 0}, "on_each_pair's_order": {"agree": 1, "disagree": 0}, "mean_difference": 0.005, "mean_absolute_difference_as_percent_of_the_mean_size": 1.6, "mean_absolute_difference_in_changes_between_members_as_percent_of_their_mean_size": 8.8}, "PBEsol against r²SCAN": {"on_each_member's_sign": {"agree": 2, "disagree": 0}, "on_each_pair's_order": {"agree": 1, "disagree": 0}, "mean_difference": -0.05, "mean_absolute_difference_as_percent_of_the_mean_size": 3.2, "mean_absolute_difference_in_changes_between_members_as_percent_of_their_mean_size": 10.5}}}, {"quantity": "shift from free EtSH's C bonded to 3 H and C, in eV", "methods_and_checks": ["Plane-wave PAW DFT in VASP 6.6.1, as the difference of total energies with and without a core hole, corrected on a surface for the hole's periodic images. Each functional takes the same structure, which r²SCAN+rVV10 in our DFT code relaxed, mostly from a learned potential's proposal. Each element's binding energies are tied to one measured line, so the functionals' agreement on their size shows little, and it's their changes between members that test them. The runs have a frozen core, and on our test molecules r²SCAN's 2p shifts of Al, Si, P and S were on average 6 to 7% larger than all-electron PySCF's, by up to 0.6 eV, and some metals' were off by as large a share or more. A small shift whose initial- and final-state parts nearly cancel can be off by a larger one. A member with unlike atoms of an element gives the sort that its note names. Unless the quantity names an element, that atom can be of another element from one member to the next, as the one that binds comes first. Outside metals each face has its own zero, its vacuum level, so a change of binding energy between faces includes that of their potentials, and spectra wouldn't show it as it stands. Members can differ in their site and coverage, and their own records have the known errors."], "members": [{"member": "bare wurtzite ZnO(10-10)", "note": "1s of C in C2H5S, bonded to 3 H and C; counted from free EtSH's C bonded to 3 H and C; its sort is unchecked against measurements", "r²SCAN": -1.05, "HSE06": -1.05, "PBEsol": -1.1}, {"member": "hydroxylated wurtzite ZnO(10-10), with 3.0 terminal OH, 3.0 bridging OH and 3.0 H₂O per nm²", "note": "1s of C in C2H5S, bonded to 3 H and C; counted from free EtSH's C bonded to 3 H and C; its sort is unchecked against measurements", "r²SCAN": -1.64, "HSE06": -1.6, "PBEsol": -1.72}], "agreement": {"margin": 0.1, "all methods": {"on_each_member's_sign": {"agree": 2, "disagree": 0}, "on_each_pair's_order": {"agree": 1, "disagree": 0}}, "HSE06 against r²SCAN": {"on_each_member's_sign": {"agree": 2, "disagree": 0}, "on_each_pair's_order": {"agree": 1, "disagree": 0}, "mean_difference": 0.02, "mean_absolute_difference_as_percent_of_the_mean_size": 1.5, "mean_absolute_difference_in_changes_between_members_as_percent_of_their_mean_size": 6.8}, "PBEsol against r²SCAN": {"on_each_member's_sign": {"agree": 2, "disagree": 0}, "on_each_pair's_order": {"agree": 1, "disagree": 0}, "mean_difference": -0.065, "mean_absolute_difference_as_percent_of_the_mean_size": 4.8, "mean_absolute_difference_in_changes_between_members_as_percent_of_their_mean_size": 5.1}}}, {"quantity": "shift from the substrate's own line, of a surface atom that the species has changed, in eV", "methods_and_checks": ["Plane-wave PAW DFT in VASP 6.6.1, as the difference of total energies with and without a core hole, corrected on a surface for the hole's periodic images. Each functional takes the same structure, which r²SCAN+rVV10 in our DFT code relaxed, mostly from a learned potential's proposal. Each element's binding energies are tied to one measured line, so the functionals' agreement on their size shows little, and it's their changes between members that test them. The runs have a frozen core, and on our test molecules r²SCAN's 2p shifts of Al, Si, P and S were on average 6 to 7% larger than all-electron PySCF's, by up to 0.6 eV, and some metals' were off by as large a share or more. A small shift whose initial- and final-state parts nearly cancel can be off by a larger one. A member with unlike atoms of an element gives the sort that its note names. Unless the quantity names an element, that atom can be of another element from one member to the next, as the one that binds comes first. Outside metals each face has its own zero, its vacuum level, so a change of binding energy between faces includes that of their potentials, and spectra wouldn't show it as it stands. Members can differ in their site and coverage, and their own records have the known errors."], "members": [{"member": "bare wurtzite ZnO(10-10)", "note": "2p3/2 of surface Zn bonded to 3 O, and to S of the species; its sort is unchecked against measurements", "r²SCAN": -0.1, "HSE06": -0.16, "PBEsol": -0.04}, {"member": "hydroxylated wurtzite ZnO(10-10), with 3.0 terminal OH, 3.0 bridging OH and 3.0 H₂O per nm²", "note": "2p3/2 of surface Zn bonded to 3 O, and to S of the species; its sort is unchecked against measurements", "r²SCAN": 0.06, "HSE06": 0.01, "PBEsol": 0.09}], "agreement": {"margin": 0.1, "all methods": {"on_each_member's_sign": {"agree": 0, "disagree": 0, "too_close_to_tell": 2}, "on_each_pair's_order": {"agree": 1, "disagree": 0}}, "HSE06 against r²SCAN": {"on_each_member's_sign": {"agree": 0, "disagree": 0, "too_close_to_tell": 2}, "on_each_pair's_order": {"agree": 1, "disagree": 0}, "mean_difference": -0.055, "mean_absolute_difference_as_percent_of_the_mean_size": null, "mean_absolute_difference_in_changes_between_members_as_percent_of_their_mean_size": 6.3}, "PBEsol against r²SCAN": {"on_each_member's_sign": {"agree": 0, "disagree": 0, "too_close_to_tell": 2}, "on_each_pair's_order": {"agree": 1, "disagree": 0}, "mean_difference": 0.045, "mean_absolute_difference_as_percent_of_the_mean_size": null, "mean_absolute_difference_in_changes_between_members_as_percent_of_their_mean_size": 18.8}}}]}